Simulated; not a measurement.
{"formula": "Ni2HfSn", "space_group": "Fm-3m", "property": "relaxed structure and ground state", "method": {"name": "rev-vdW-DF2", "program": "VASP 6.6.1", "in_general": "The crystal is relaxed with density functional theory in VASP, a plane-wave PAW code, using rev-vdW-DF2, a nonlocal van der Waals functional, with spin. DFT starts from a learned potential's guess (PET-MAD or PET-OMat) where that lies near the starting structure, and from the starting structure too where the guess goes far. A few collinear magnetic orders are tried wherever a moment survives, and the relaxation keeps the starting symmetry unless such an order lowers it. All this is at 0 K, for perfectly ordered crystals, without zero-point energy, spin–orbit coupling or a Hubbard U. VASP gives the energies, forces and stresses, and our own optimiser moves the atoms and the cell, with the stress corrected for the finite cutoff."}, "values": {"volume_Å3_per_atom": 15.19, "density_g_per_cm3": 11.33, "formation_energy_eV_per_atom": -0.511, "band_gap_eV": 0.0, "magnetic_order": "none"}, "structure": {"cell": {"a": 6.241}, "sites": [["Ni", "8c", 0.25, 0.25, 0.25], ["Hf", "4a", 0, 0, 0], ["Sn", "4b", 0.5, 0.5, 0.5]], "relaxed_in": "rev-vdW-DF2", "starting_structure": "a measured one from the Crystallography Open Database", "before_relaxation": {"space_group": "Fm-3m", "cell": {"a": 6.24}, "sites": [["Ni", "8c", 0.25, 0.25, 0.25], ["Hf", "4a", 0, 0, 0], ["Sn", "4b", 0.5, 0.5, 0.5]]}}, "measured": ["Measured at an unlisted temperature: a = 6.240 Å (Journal of Magnetism and Magnetic Materials 30, 374, 1983; COD 1523151). The relaxed volume is 0.1% larger."], "notes_on_the_results": {"notes": ["Relaxed Ni₂HfSn: space group Fm-3m, 4 atoms in the primitive cell, 15.19 Å³ per atom, 11.33 g/cm³", "Neighbours: Ni has 4 Hf at 2.70 Å, 4 Sn at 2.70 Å and 6 Ni at 3.12 Å. Hf has 8 Ni at 2.70 Å and 6 Sn at 3.12 Å. Sn has 8 Ni at 2.70 Å and 6 Hf at 3.12 Å.", "Formation energy: −0.511 eV per atom, from ferromagnetic fcc Ni (space group Fm-3m), hcp Hf (space group P6_3/mmc) and grey Sn (space group Fd-3m).", "Magnetism: no moments. No lower state came from starting with parallel spins.", "Band gap (rev-vdW-DF2): none, so it is a metal. The density of states at the Fermi level, averaged over about 0.1 eV, is 0.51 per eV per atom."]}, "run_times": {"this_calculation": ["VASP, rev-vdW-DF2 single point, 4 runs (4 atoms, light settings): from 32 s (4×4×4 k-mesh, spin-polarised) to 47 s (7×7×7 k-mesh, spin-polarised) on 16 vCPUs, summing to 2.6 min.", "The learned potential PET-OMat, finite-difference Hessian to precondition DFT's relaxation, 2 runs (4 atoms): 8 s each on 4 vCPUs (AMD EPYC).", "VASP, rev-vdW-DF2 relaxation, 2 runs (4 atoms): 68 s (7×7×7 k-mesh, 4 steps) and 3.5 min (12×12×12 k-mesh, 3 steps) on 16 vCPUs (AMD EPYC).", "VASP, rev-vdW-DF2 single point with band energies (4 atoms, 9×9×9 k-mesh, bands at 72 k-points): 42 s on 16 vCPUs (AMD EPYC).", "Together these used 2.1 vCPU-hours."]}}